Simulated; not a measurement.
{"formula": "V2S3", "space_group": "P2_1/m", "property": "magnetocrystalline anisotropy and orbital moments", "method": {"name": "r²SCAN with spin–orbit coupling, in the projected form, by second variation, without the spins' canting", "program": "dft", "known_error": "Our tests hardly cover such a crystal, and so don't give its error. r²SCAN has no unique form for spins that can tilt. On 60 random magnets with small cells, in the DFT code but with older PAW data and coarser k-meshes, the spin–orbit part in its multicollinear form, which we trust less, differed from the projected form's by a median of 21%, and had the other sign for 6."}, "notes": ["In the calculated order, spins are opposed in all of the V1–V2 pairs at 3.06 Å and in none of the V2–V2 pairs at 3.08 Å. An element's sites are numbered as they come in the structure. The real crystal's pattern can be another.", "The anisotropy is for 0 K, and includes the dipolar energy. We haven't tested the orbital moments against measurements.", "The remaining notes are on the crystal's structure and ground state.", "r²SCAN can choose the wrong magnetic order, or give one to a crystal that really has none."], "caution": "Some of these results are doubtful; see the notes after them.", "values": {"anisotropy_constant_MJ_per_m3": 0.063, "anisotropy_energy_meV_per_magnetic_atom": 0.017, "easy_axis": "[1 0 −0.22]", "hard_axis": "[0.71 0 1]", "direction_is_clear_of_the_known_error": false, "orbital_moments_μB": {"spins along [1 0 −0.22]": {"V1": -0.022, "V2": -0.023}, "spins along b": {"V1": -0.02, "V2": -0.017}}}, "structure": {"cell": {"a": 5.979, "b": 3.475, "c": 8.516, "beta": 102.98}, "sites": [["V", "2e", 0.115, 0.25, 0.1429], ["V", "2e", 0.2905, 0.25, 0.5097], ["S", "2e", 0.5176, 0.25, 0.3217], ["S", "2e", 0.7473, 0.25, -0.0015], ["S", "2e", 0.961, 0.25, 0.6541]], "relaxed_in": "r²SCAN", "starting_structure": "a calculated one, made by putting other elements into a structure from the Materials Project or the Crystallography Open Database and relaxing it with the learned potential PET-OMat"}, "ground_state": {"method": "r²SCAN", "program": "dft", "energy_above_hull_meV_per_atom": 18, "magnetic_order": "antiferromagnetic"}, "notes_on_the_results": {"notes": ["These values may be far off, even in sign, since it is an insulator whose V has 1 of one spin's d orbitals, and none of the other's, over 80% full.", "Spin–orbit coupling is added to the collinear state by second variation. In r²SCAN the spin moments within atomic spheres are V1 ±1.60, V2 ±1.62, S1 ±0.06, S2 ±0.08 μB. Without spin–orbit coupling, and on a rough k-mesh, the gap is about 0.3 eV.", "The easiest direction comes out as [1 0 −0.22]. Spins along b cost 0.0169 meV per magnetic atom more, and along [0.71 0 1], the hardest, 0.0393. The barrier between the first two is K = 0.063 MJ/m³. K is less than semilocal functionals usually miss by in an insulator, so which direction is easier isn't settled.", "In meV per magnetic atom, the energy along b less that along [1 0 −0.22] is made of +0.0303 from spin–orbit coupling in second variation and −0.0134 from the dipolar fields between the atoms (without a sample's shape). Half the change in each element's spin–orbit energy is V +0.0329, S −0.0026. That splits what two elements cause together equally between them, and would add up to the first part if second order were exact.", "Orbital moments are means over a site's atoms, projected on orthogonalised (Löwdin) atomic orbitals, in second variation, and positive where parallel to the atom's spin.", "The dipolar part is summed over the spin density of the run without spin–orbit coupling. It leaves out each atom's field on itself, taking an atom to be all the points that lie nearest to it. With touching spheres as the atoms, it would be −0.0126 meV per magnetic atom, in place of −0.0134.", "In its projected form, r²SCAN sees the spin density only along the direction that is being tested, so a tilt of the spins away from that direction has no exchange field. Symmetry lets the spins cant when they lie along some of these directions. The projected form leaves out the energy of that canting, which can exceed the whole anisotropy, and reverse its sign. Second variation in the multicollinear form, which includes canting but can also give an ion a false anisotropy, above all one of spin ½, would make the whole energy along b less that along [1 0 −0.22] −0.0005 meV per magnetic atom, in place of +0.0169, and b the easiest direction.", "The finest k-mesh has 384 points, with a smearing of 0.05 eV. The directions are compared by their free energies at that smearing. The PAW data and the cutoff, of 429 eV, are the defaults of the DFT code.", "The remaining notes are on the crystal's structure and ground state.", "Calculated moments can open a gap as narrow as this crystal's in one that is really a metal, as r²SCAN's do in TaSe₂, though a real gap may also be wider."]}, "run_times": {"this_property": ["r²SCAN single point (20 atoms, 48 k-points, spin-polarised): 18 s on 4 vCPUs (Intel Xeon).", "NumPy and SciPy, dipolar sum over the spin density: 10 s on 4 vCPUs (Intel Xeon).", "r²SCAN single point with force-theorem magnetic anisotropy, continued from the converged state, 3 runs (20 atoms, 48 k-points, spin-polarised): from 70 s to 5.1 min (384-point k-mesh for the non-self-consistent bands) on 4 vCPUs (Intel Xeon), summing to 10 min.", "Together these used 42 vCPU-minutes."]}}